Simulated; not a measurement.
{"formula": "La2Cu3Au2", "space_group": "C2/m", "property": "optical response and colour of a metal", "method": {"name": "r²SCAN", "program": "dft", "known_error": "In our tests on 21 metals, its reflectance near 633 nm missed the measured one by 4 percentage points in the median, but by 19 to 28 in copper, TiN and AuAl₂, and in an earlier test by 38 in VN."}, "notes": ["The spectrum is that of independent particles, without local fields or spin–orbit coupling. The free electrons' damping isn't calculated, but taken as 0.1 eV. The transitions between bands are smeared by 0.1 eV, and their lifetimes, which would smooth peaks and dips, are left out.", "A reflectance is a flat surface's at normal incidence, and the colour is that of its mirror reflection in daylight. They and ε are means over polarisations. The film is free-standing and has that mean ε, and the sunlight is AM1.5G. The sphere is far smaller than the wavelength, and a value for a range is a mean over photon energy.", "r²SCAN puts the filled d bands of Cu and Au too high, so any transitions from them begin too low, in a true metal by some tenths of an eV. r²SCAN misplaces the f levels of La, so the transitions from or to them are unreliable.", "The lowest plasmon is taken as the first energy at which ε₁ rises through zero with an ε₂ under 2, or under 5 if that zero is sharp. The strongest peak of energy loss can lie far higher. Over 8 eV ε₁ often grazes zero, so the plasmon can be many eV wide, and another zero could have counted. Its energy hasn't been tested against measurement."], "values": {"unscreened_plasma_energy_of_free_electrons_eV": 3.74, "least_unscreened_plasma_energy_over_polarisations_eV": 3.21, "polarisation_of_plasmon_and_onset": "in the direction in which the crystal conducts best", "lowest_plasmon_eV": 11.01, "interband_onset_eV": null, "reflectance_percent": {"450 nm": 45, "550 nm": 54, "633 nm": 63, "650 nm": 64}, "permittivity_at_633_nm": {"ε1": -8.6, "ε2": 13}, "interband_ε2": {"0.5 eV": 77, "0.75 eV": 60, "1 eV": 44, "1.25 eV": 31, "1.5 eV": 21, "2 eV": 12, "3 eV": 9.7, "5 eV": 5.2}, "plasmonic_quality_−ε1/ε2_at_633_nm": 0.66, "colour_CIELAB": {"L*": 79, "a*": 4, "b*": 10, "C*": 11}, "sunlight_absorbed_by_an_opaque_piece_percent": 38, "daylight_through_a_10_nm_film_percent": 37, "width_of_hyperbolic_range_eV": 0.0, "absorption_of_a_small_sphere_in_water_um2_per_um3": {"400 to 700 nm": 24, "700 to 1350 nm": 4.8}, "mean_interband_ε2_from_800_to_2500_nm": 44}, "structure": {"cell": {"a": 10.476, "b": 4.381, "c": 6.731, "beta": 105.16}, "sites": [["La", "4i", 0.334, 0, 0.2758], ["Cu", "2a", 0, 0, 0], ["Cu", "4i", 0.0604, 0, 0.3738], ["Au", "4i", 0.3822, 0, 0.806]], "relaxed_in": "r²SCAN", "starting_structure": "a calculated one from the Alexandria database"}, "ground_state": {"method": "r²SCAN", "program": "dft", "energy_above_hull_meV_per_atom": 64, "magnetic_order": "none"}, "notes_on_the_results": {"notes": ["The free electrons' plasma energy is 3.74 eV (4.0 along c, 4.0 along b and 3.2 perpendicular to the bc plane). The plasmon is given for light polarised in the direction in which the crystal conducts best. That polarisation's ε₁ first rises through zero at 4.50 eV, but with an ε₂ of 4.2 that is too damped to count as a plasmon. With such a loss a zero counts only if its width is under a fifth of its energy, and this one's width is 1.64 eV. The lowest zero that is sharp, or has little loss, is the plasmon at 11.01 eV.", "For light polarised in the direction in which the crystal conducts best, the ε₂ of the transitions between bands is already over 1 at 0.3 eV, the lowest energy that is looked at, so no onset is given. A clear window, in which it stays under 1 just above the plasmon, is looked for only where the plasmon lies under 5 eV.", "At 633 nm, depending on the polarisation, the reflectance runs from 60 to 67%, a contrast of 7 points.", "The absorption of a small sphere of it in water has no strong, clear peak between 0.5 and 5 eV, but rises to 71 μm² per μm³ by 5 eV. The sphere's plasmon needs ε₁ near −3.5 and a small ε₂.", "From 4.40 eV to 6.02 eV, ε₁ is negative for one polarisation and positive for another, and that is the widest of several such stretches. But to count as hyperbolic it has to be larger in size than ε₂ in both, and no such range is 0.05 eV wide. Within that stretch it comes nearest at 4.84 eV, where ε is −1.7 + 5.6i at 35° from a and 1.5 + 4.7i at 19° from c."]}, "run_times": {"this_property": ["r²SCAN single point with independent-particle optics (7 atoms, 450 k-points, 127 bands, k·p interpolation between the k-points): 6.2 min on 4 vCPUs (Intel Xeon)."]}}